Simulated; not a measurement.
{"formula": "NiCu4", "space_group": "I4/mmm", "property": "magnetic ground state among collinear orders", "method": {"name": "r²SCAN", "program": "dft", "known_error": "On metals of V to Ni other than oxides and halides in our tests, it told rightly whether a magnet has a net moment or is an antiferromagnet in 82 of 96, made strong magnets' net moments 14% too large on average, and gave moments to 13 of 22 that have no magnetic order. Its competing phases and elements may have used any of our builds. Put on one zero, their energies agreed within 0.13 meV per atom in nine of ten, but about one magnetic run in fifty ended in another state."}, "notes": ["The moments are spins alone, and a site's is that within a sphere whose radius is about 0.4 of its atom's shortest bond."], "caution": "Some of these results are doubtful; see the notes after them.", "values": {"magnetic_order": "ferromagnetic", "kind_of_order_is_decided_in_this_method": false, "net_moment_μB_per_formula_unit": 0.05, "magnetisation_T": 0.011, "site_moments_μB": {"Ni": 0.06}, "spin_polarisation_at_fermi_level_percent": -3, "list_of_orders": [{"order": "parallel spins", "energy_meV_per_magnetic_atom": 0}, {"order": "no moments", "energy_meV_per_magnetic_atom": 0.7}]}, "structure": {"cell": {"a": 2.516, "c": 17.69}, "sites": [["Ni", "2a", 0, 0, 0], ["Cu", "4e", 0, 0, 0.1992], ["Cu", "4e", 0, 0, 0.4023]], "relaxed_in": "r²SCAN", "starting_structure": "a calculated one from the Alexandria database"}, "ground_state": {"method": "r²SCAN", "program": "dft", "energy_above_hull_meV_per_atom": 23}, "notes_on_the_results": {"notes": ["By their coarse meshes of k-points, the list's energies can be several meV off.", "The polarisation is averaged over about 0.1 eV, and is negative since it favours the minority spin.", "Another structure of this formula, one built by analogy in space group P4_2/m, lies 6 meV per atom below the crystal.", "The magnetic order is undecided, since the lowest states are too close to rank with confidence. The values are for one of them. DFT often gives a metal weak moments that the real one lacks, so this one's may not be real.", "This is the lowest state found from five collinear starts. The list's distances and energies, per Ni, are from rougher runs with fewer k-points, on the structure relaxed from parallel spins. With the two compared states relaxed and with the full k-points, the best other state lies 0.2 meV per Ni higher."]}}